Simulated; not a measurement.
{"formula": "FeInCrF6", "space_group": "C2", "property": "magnetic ordering temperature, exchange couplings and magnons", "method": {"name": "r²SCAN+U (U = 2.5 eV on Fe and 1 eV on Cr) fit to collinear orders' energies, with a classical Monte Carlo", "program": "The DFT code and UppASD 6.0.2", "known_error": "On oxides and fluorides with a U it was mostly too low, and came within a quarter of the measured ordering temperature for 7 of 9 in our first test but only 1 of 11 in a second, where it gave 0.1 to 2 times the measured one, and it was far too high for a ferromagnetic iodide."}, "notes": ["These values belong to the calculated collinear order, which may well not be the real one, and another order would have others.", "The couplings are from the energies of collinear orders, with the relaxed crystal held. 15 runs were made, in cells of up to 18 atoms. The k-meshes have 36 to 60 points.", "The Curie–Weiss temperature is much rougher than an ordering temperature, and can have the wrong sign where couplings compete.", "A coupling's neighbours are the number of such pairs that an atom of its first site has, on average.", "With a U the couplings and magnons may still be too strong. Classical spins order too low, which can hide that in the temperature.", "The remaining notes are on the crystal's structure and ground state.", "The crystal's structure is within 0.1 Å of space group P312.", "In our tests on five chlorides and bromides, the gap in r²SCAN with a U was up to 1.5 eV too narrow. We have tested no fluoride, whose gap may be several eV too narrow.", "r²SCAN+U can choose the wrong magnetic order, or give one to a crystal that really has none.", "With a U, an order of the d orbitals can distort a crystal far more than it really does."], "caution": "Some of these results are doubtful; see the notes after them.", "values": {"curie_temperature_K": 7.3, "mean_field_temperature_K": 26, "curie_weiss_temperature_K": 25, "model_keeps_the_order": true, "magnon_bandwidth_meV": 8.0, "mean_spins_with_what_they_induce_μB": {"Fe": 4.0, "Cr": 3.0}, "chief_couplings": [{"pair": "Fe–Cr", "distance_Å": 3.1, "neighbours": 1, "J_meV": 4.11}, {"pair": "Fe–Cr", "distance_Å": 3.1, "neighbours": 2, "J_meV": 1.35}, {"pair": "Cr–Cr", "distance_Å": 5.35, "neighbours": 2, "J_meV": -0.04}]}, "structure": {"cell": {"a": 5.353, "b": 9.336, "c": 5.893, "beta": 90.18}, "sites": [["Fe", "2a", 0, 0, 0], ["In", "2b", 0, 0.6639, 0.5], ["Cr", "2a", 0, 0.3327, 0], ["F", "4c", 0.1257, 0.1765, 0.8201], ["F", "4c", 0.1631, 0.4732, 0.8163], ["F", "4c", 0.1975, 0.8448, 0.8243]], "relaxed_in": "r²SCAN+U (U = 2.5 eV on Fe and 1 eV on Cr)", "starting_structure": "a calculated one from the Alexandria database"}, "ground_state": {"method": "r²SCAN+U", "program": "dft", "energy_above_hull_meV_per_atom": 43, "magnetic_order": "ferromagnetic", "kind_of_order_is_decided_in_this_method": false}, "notes_on_the_results": {"notes": ["They are fitted to E = −Σ J e·e over pairs of unit vectors, so a positive J favours parallel spins. There are 7 couplings, out to 5.9 Å, which take in those of longer bonds. Of the couplings, 4 are too small to tell from none, and taken as none. The fit misses the energies by 0.02 meV per spin, where those energies span 6.8 meV per spin.", "All of one atom's couplings add up to: Fe +6.82, Cr +6.75 meV.", "In the model this order is stable against every small turn, so no spiral, canting or other order lies lower.", "In one direction its order has next to no stiffness, since its layers or chains are hardly coupled or since couplings cancel, and a lone layer or chain of such spins never quite orders. So the Monte Carlo's figure is only an estimate: the temperature at which the order spreads across the finite sample that was simulated, or across one of its layers. Whether and where the real crystal orders would depend on its anisotropy and on quantum fluctuations, which are left out.", "The magnons are from linear spin-wave theory without anisotropy, and some spins twist almost freely, at least in one direction, so no stiffness is given for the long waves.", "With the same couplings, quantum spins that all had one S would have mean-field and Curie–Weiss temperatures (S + 1)/S times as large as these classical ones. But the model's moments differ in size, and if the real spins do too, no such factor holds.", "The remaining notes are on the crystal's structure and ground state.", "The crystal's relaxation began in space group P312 with 9 atoms in the primitive cell, and didn't keep that symmetry.", "The magnetic order is undecided, since the lowest states are too close to rank with confidence.", "The gap depends on the order: in r²SCAN+U and on the same k-points, another state, with opposed spins and no net moment, has a gap that is 0.15 eV wider."]}, "run_times": {"this_property": ["r²SCAN+U single point, 6 runs (18 atoms, spin-polarised): from 14 s to 25 s (both of those: 45 k-points) on 16 vCPUs (AMD EPYC), summing to 1.9 min.", "r²SCAN+U single point, 9 runs (spin-polarised): from 23 s (9 atoms, 60 k-points) to 49 s (18 atoms, 36 k-points) on 4 vCPUs (AMD EPYC), summing to 5.7 min.", "UppASD, classical Heisenberg Monte Carlo temperature scan with the model's ground state and spin waves (2 spins and 4 couplings per cell, supercells of some thousands of spins): 47 s on 16 vCPUs (AMD EPYC).", "Together these used 65 vCPU-minutes."]}}